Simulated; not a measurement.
{"formula": "Fe2Cl3F", "space_group": "C2/m", "property": "magnetic ordering temperature, exchange couplings and magnons", "method": {"name": "r²SCAN+U+rVV10 (U = 2.5 eV on Fe) fit to collinear orders' energies, with a classical Monte Carlo", "program": "The DFT code and UppASD 6.0.2", "known_error": "On oxides and fluorides with a U it was mostly too low, and came within a quarter of the measured ordering temperature for 7 of 9 in our first test but only 1 of 11 in a second, where it gave 0.1 to 2 times the measured one, and it was far too high for a ferromagnetic iodide."}, "notes": ["The couplings are from the energies of collinear orders, with the relaxed crystal held. 34 runs were made, in cells of up to 36 atoms. The k-meshes have 45 to 120 points.", "The magnons are from linear spin-wave theory without anisotropy.", "The Curie–Weiss temperature is much rougher than an ordering temperature, and can have the wrong sign where couplings compete.", "A coupling's neighbours are the number of such pairs that an atom of its first site has, on average.", "With the same couplings, quantum spins S would have mean-field and Curie–Weiss temperatures (S + 1)/S times as large as these classical ones.", "With a U the couplings and magnons may still be too strong. Classical spins order too low, which can hide that in the temperature.", "An element's sites are numbered as they come in the structure.", "The remaining notes are on the crystal's structure and ground state.", "In our tests on five chlorides and bromides, the gap in r²SCAN with a U was up to 1.5 eV too narrow. We have tested no fluoride, whose gap may be several eV too narrow.", "r²SCAN+U+rVV10 can choose the wrong magnetic order, or give one to a crystal that really has none."], "values": {"neel_temperature_K": 13, "mean_field_temperature_K": 25, "curie_weiss_temperature_K": 8.4, "model_keeps_the_order": true, "magnon_bandwidth_meV": 5.6, "fastest_magnon_speed_km_per_s": 0.54, "slowest_magnon_speed_km_per_s": 0.3, "mean_spins_with_what_they_induce_μB": {"Fe1": 4.0, "Fe2": 4.0}, "chief_couplings": [{"pair": "Fe1–Fe2", "distance_Å": 3.34, "neighbours": 2, "spins": "parallel", "J_meV": 1.38}, {"pair": "Fe1–Fe2", "distance_Å": 5.79, "neighbours": 1, "spins": "opposed", "J_meV": 0.01}, {"pair": "Fe1–Fe2", "distance_Å": 6.04, "neighbours": 2, "spins": "opposed", "J_meV": -0.02}, {"pair": "Fe1–Fe2", "distance_Å": 6.5, "neighbours": 1, "spins": "opposed", "J_meV": 0.0}, {"pair": "Fe1–Fe2", "distance_Å": 6.78, "neighbours": 2, "spins": "opposed", "J_meV": -0.18}, {"pair": "Fe1–Fe2", "distance_Å": 6.82, "neighbours": 2, "spins": "parallel", "J_meV": -0.1}, {"pair": "Fe1–Fe2", "distance_Å": 7.4, "neighbours": 2, "spins": "opposed", "J_meV": -0.06}, {"pair": "Fe1–Fe1", "distance_Å": 3.48, "neighbours": 2, "spins": "opposed", "J_meV": -1.14}, {"pair": "Fe1–Fe1", "distance_Å": 3.54, "neighbours": 2, "spins": "parallel", "J_meV": 1.42}, {"pair": "Fe1–Fe1", "distance_Å": 6.91, "neighbours": 1, "spins": "opposed", "J_meV": -0.16}, {"pair": "Fe1–Fe1", "distance_Å": 7.08, "neighbours": 2, "spins": "parallel", "J_meV": -0.22}, {"pair": "Fe1–Fe1", "distance_Å": 7.14, "neighbours": 1, "spins": "parallel", "J_meV": 0.0}, {"pair": "Fe2–Fe2", "distance_Å": 3.5, "neighbours": 2, "spins": "parallel", "J_meV": 0.76}, {"pair": "Fe2–Fe2", "distance_Å": 3.54, "neighbours": 2, "spins": "parallel", "J_meV": -0.42}, {"pair": "Fe2–Fe2", "distance_Å": 6.89, "neighbours": 2, "spins": "opposed", "J_meV": -0.07}, {"pair": "Fe2–Fe2", "distance_Å": 7.08, "neighbours": 2, "spins": "parallel", "J_meV": -0.13}]}, "structure": {"cell": {"a": 15.588, "b": 3.539, "c": 11.551, "beta": 126.31}, "sites": [["Fe", "4i", 0.2238, 0, 0.3527], ["Fe", "4i", 0.274, 0, 0.8909], ["Cl", "4i", 0.1304, 0, 0.919], ["Cl", "4i", 0.146, 0, 0.4838], ["Cl", "4i", 0.3936, 0, 0.8176], ["F", "4i", 0.2852, 0, 0.2364]], "relaxed_in": "r²SCAN+U+rVV10 (U = 2.5 eV on Fe)", "starting_structure": "a calculated one from the Alexandria database"}, "ground_state": {"method": "r²SCAN+U+rVV10", "program": "dft", "energy_above_hull_meV_per_atom": 46, "magnetic_order": "antiferromagnetic"}, "notes_on_the_results": {"notes": ["They are fitted to E = −Σ J e·e over pairs of unit vectors, so a positive J favours parallel spins. There are 22 couplings, out to 7.4 Å, which take in those of longer bonds. Of the couplings, 6 are too small to tell from none, and taken as none. The fit misses the energies by 0.02 meV per spin, where those energies span 4.9 meV per spin.", "All of one atom's couplings add up to: Fe1 +7.88, Fe2 +3.63 meV. In such a sum each counts as positive where it favours this order. In the model, parallel spins lie 1.8 meV per spin above this order, with the structure held.", "In the model this order is stable against every small turn, so no spiral, canting or other order lies lower."]}, "run_times": {"this_property": ["r²SCAN+U+rVV10 single point, 34 runs (spin-polarised): from 19 s (12 atoms, 120 k-points) to 9.3 min (36 atoms, 45 k-points) on 16 vCPUs (Intel Xeon), summing to 72 min.", "UppASD, classical Heisenberg Monte Carlo temperature scan with the model's ground state and spin waves (8 spins and 80 couplings per cell, supercells of some thousands of spins): 23 s on 16 vCPUs (AMD EPYC).", "Together these used 19 vCPU-hours."]}}